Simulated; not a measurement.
{"formula": "Rh3AgIn4", "space_group": "R-3m", "property": "relaxed structure and formation energy", "method": {"name": "r²SCAN", "program": "dft", "known_error": "On alloys and other crystals with few anions or none in our tests, it missed measured formation enthalpies by 0.05 eV per atom and volumes by 1.5% on average. Its competing phases and elements may have used any of our builds. Put on one zero, their energies agreed within 0.13 meV per atom in nine of ten, but about one magnetic run in fifty ended in another state."}, "notes": ["A learned potential took the relaxation's first steps, and DFT finished it. No distortion of lower symmetry was looked for, except any that an order of spins or orbitals brings, so the crystal may be unstable against one.", "The hull is built from a list of measured and predicted phases of these elements, in the same method. Most of those were relaxed by a learned potential and then loosely by DFT, which in a few left the potential's cell as it was.", "In our tests the cohesive energies of 22 transition metals missed by 0.4 eV per atom on average, and a compound carries its elements' errors in proportion.", "The states at the Fermi level are averaged over about 0.1 eV.", "A label such as Rh1 counts that element's sites, in the structure's order.", "The formation energy is relative to fcc Rh, fcc Ag and tetragonal In.", "Our list of phases has no other structure of this formula, so none was compared."], "structure": {"cell": {"a": 4.58, "c": 22.651}, "sites": [["Rh", "3a", 0, 0, 0], ["Rh", "6c", 0, 0, 0.2499], ["Ag", "3b", 0, 0, 0.5], ["In", "6c", 0, 0, 0.122], ["In", "6c", 0, 0, 0.372]], "relaxed_in": "r²SCAN", "before_relaxation": {"source": "a calculated one from the Alexandria database", "space_group": "R-3m", "cell": {"a": 4.63, "c": 22.803}, "sites": [["Rh", "3a", 0, 0, 0], ["Rh", "6c", 0, 0, 0.2493], ["Ag", "3b", 0, 0, 0.5], ["In", "6c", 0, 0, 0.122], ["In", "6c", 0, 0, 0.372]]}}, "values": {"formation_energy_eV_per_atom": -0.356, "energy_above_hull_meV_per_atom": 79, "cohesive_energy_eV_per_atom": 3.95, "band_gap_eV": 0.0, "states_at_fermi_level_per_eV_per_atom": 0.32, "unenhanced_sommerfeld_coefficient_mJ_per_K2_per_mol_of_atoms": 0.74, "density_g_per_cm3": 10.6, "volume_Å3_per_atom": 17.14, "magnetic_order": "none", "dimensions_of_bonding": 3, "is_polar": false, "nearest_neighbours_Å": {"Rh–In": 2.76, "Ag–In": 2.83}, "neighbours": {"Rh1": "8 In (2 at 2.76 and 6 at 2.79 Å) and 6 Rh at 3.25 Å", "Rh2": "8 In at 2.77 to 2.90 Å, 3 Ag at 3.25 Å and 3 Rh at 3.25 Å", "Ag": "8 In (6 at 2.83 and 2 at 2.90 Å) and 6 Rh at 3.25 Å", "In1": "5 Rh (1 at 2.76, 3 at 2.78 and 1 at 2.90 Å), 3 Ag at 2.83 Å and 6 In (3 at 3.25 and 3 at 3.33 Å)", "In2": "7 Rh (1 at 2.77, 3 at 2.79 and 3 at 2.83 Å), 1 Ag at 2.90 Å and 6 In (3 at 3.17 and 3 at 3.25 Å)"}, "lowest_mixture_of_other_formulas": [{"formula": "Rh5In6", "space_group": "P-3m1", "share_of_atoms": 0.786, "formation_energy_eV_per_atom": -0.512, "structure_is_from": "our own calculations"}, {"formula": "Ag7In", "space_group": "Fm-3m", "share_of_atoms": 0.143, "formation_energy_eV_per_atom": -0.032, "structure_is_from": "Alexandria"}, {"formula": "RhIn3", "space_group": "P4_2/mnm", "share_of_atoms": 0.071, "formation_energy_eV_per_atom": -0.392, "structure_is_from": "the Materials Project"}], "energy_above_that_mixture_meV_per_atom": 79}, "notes_on_the_results": {"notes": ["No lower state came from starting with parallel spins."]}, "run_times": {"relaxation_and_ground_state": ["The learned potential PET-MAD, first guess at the structure, which DFT may not use (8 atoms): 11 s on 4 vCPUs (AMD EPYC).", "r²SCAN single point, 5 runs (8 atoms): from 6 s (256 k-points, light settings) to 16 s (864 k-points) on 4 vCPUs (AMD EPYC), summing to 52 s.", "r²SCAN relaxation (8 atoms, 256 k-points, 5 steps): 14 s on 4 vCPUs (AMD EPYC).", "r²SCAN single point with band energies (8 atoms, 392 k-points, bands at 154 k-points): 19 s on 4 vCPUs (AMD EPYC).", "Together these used 6.4 vCPU-minutes."]}}